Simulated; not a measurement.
{"material": "Two layers of ZrSe₂, parallel", "series": ["One layer on ZrSe₂, parallel, on a common lattice: the upper layer changes", "ZrSe₂ on one layer, parallel, on a common lattice: the lower layer changes", "Bilayers of one compound, octahedral (T), with a centre of inversion: the compound changes"], "method": "Plane-wave PAW DFT in VASP, with static nuclei and a dipole correction, for a free-standing stack. It's relaxed in r²SCAN+rVV10 at 380 eV and 12×12 k-points, and again in each of rev-vdW-DF2, optB86b-vdW and LDA, on that method's own lattice. The lattice is the lone layer's. HSE06-D3(BJ) gives single points on the r²SCAN+rVV10 structures, at 350 eV and 9×9 k-points. Levels are generalised Kohn–Sham ones, on the mesh and the lines of symmetry, or for HSE06 on its mesh and at the main method's edges and valleys. Spin–orbit coupling is left out unless it's named, and starts with spin were tried in r²SCAN+rVV10. Each layer's type of structure is assumed, and it may never have been made in that form. The whole upper layer is shifted along the cell's long diagonal, and at each shift only its mean place in the plane is held. Each stacking keeps its symmetry, which in the hollows is threefold. Barriers and stresses are read from a Fourier series through those energies and slopes. Real bilayers switch by moving their walls, so the barrier gives no coercive field. Where a gap is closed, or so small that the smearing lets charge cross it, those k-points are too few. So unless a doubt says otherwise, the levels there, and any step and moved electrons, are from single points with 30×30 k-points and a smearing of 0.01 eV. Two hollows whose steps are subtracted share those settings. A stacking's energy is also from those points if both it and the first hollow have one. The structures, modes, binding energies, sliding curves and barriers keep the usual settings. The FFT grids are set by hand, so that compared runs share them, and VASP warns wherever one is under its accurate size.", "definitions": "In the eclipsed stacking the facing anions lie over each other, and the hollow ones are a third and two thirds of the cell's long diagonal from it. A stacking's letters are its planes' sites from the bottom, with capitals for the anions and a space between layers. Two layers are parallel if the sites run the same way from the first plane of each to its second. The binding energy is against the layers alone on the same lattice, per area of one interface, and a spacing is between the facing planes of atoms.", "known_errors": ["Against measurements, r²SCAN+rVV10's mean absolute error, as a share of their mean, is 16% for the steps of BN's and four dichalcogenides' parallel stacks of 2 to 6 layers (chiefly Wang et al., arXiv:2108.07659, and Cao et al., arXiv:2407.20303; 14 values, mostly too low; 18% in changes between like cases, with 13 of 16 the right way; mark met); 2.8% for a BN bilayer's steps up to 1.7 GPa (arXiv:2609.30491; 5 values, mostly too high; 13% in changes between like cases, with 10 of 10 the right way; mark met); 6% for the splittings at K between the layers of WSe₂ (2 values; 36% in changes between like cases, with 1 of 1 the right way; mark met); 7% for bilayers' shear modes (10 values, mostly too low; 29% in changes between like cases, with 4 of 4 the right way; mark met); 6% for their breathing modes (7 values, mostly too low; 48% in changes between like cases, with 5 of 5 the right way; mark met); 51% for a shear wall's width in WS₂ (Weston et al., arXiv:1911.12664, who don't define it; 1 value, too high; mark missed); 0.3% for hexagonal layers' lattice constants, against their bulk crystals' (11 values, mostly too high; 2.2% in changes between like cases, with 53 of 53 the right way; mark met); 1.6% for the distances between layers' middles, against their bulk crystals' (13 values, mostly too high; 3.4% in changes between like cases, with 67 of 67 the right way; mark met). The marks are our own, and were set beforehand.", "Barriers and binding energies weren't checked against measurements. In an early sample of these bilayers, the bridge's energy differs from the RPA's by 6% (40 cases, and 30% at worst) in r²SCAN+rVV10, and by 77% (40 cases, mostly above, and 124% at worst) in HSE06-D3(BJ). Neither the RPA nor HSE06-D3(BJ) has its own spacings, on which that energy depends steeply.", "The LDA has no long-range dispersion. Its binding energies in an early sample of bilayers differ from r²SCAN+rVV10's by 34% (144 cases, mostly below, and 50% at worst).", "In an early sample, Quantum ESPRESSO differs from VASP by 7% (47 cases, mostly below, and at worst −9.9 against +1.9 mV) in the step, and 11% (56 cases, mostly below, and 18% at worst) in the bridge's energy. Each such percentage is the sum of the differences' sizes over the sum of the values'. A later case can differ by more than the sample's worst.", "A Janus layer's own step differs between the codes through Quantum ESPRESSO's potentials, which were made for PBE. In one MoSSe layer its step is 11% under VASP's with PseudoDojo's and 5% over with SG15's, while harder potentials move VASP's by under 2%.", "Band edges and gaps weren't checked against measurements. These methods' gaps, HSE06's included, are usually under a free layer's quasiparticle gap."], "doubts": ["Some of these results are doubtful; see the notes after them."], "layers_from_the_bottom": [{"layer": "ZrSe₂", "structure": "octahedral (T)", "r²SCAN+rVV10": {"own_lattice_constant_A": 3.791, "strain_percent": 0.0, "size_of_its_own_step_V": 0.0}}], "symmetry": "The pair has a centre of inversion at every shift, so no stacking has a dipole, and it isn't a sliding ferroelectric.", "lattice_constant_A": {"r²SCAN+rVV10": 3.791, "rev-vdW-DF2": 3.768, "optB86b-vdW": 3.763, "LDA": 3.709}, "binding_energy_in_the_lower_hollow_meV_per_A2": {"r²SCAN+rVV10": 17.78, "LDA": 15.24}, "stackings": {"first hollow": {"sites": "AbC AbC", "spacing_A": {"r²SCAN+rVV10": 3.076, "rev-vdW-DF2": 2.963, "optB86b-vdW": 2.969, "LDA": 2.8}, "upward_force_left_on_the_upper_layer_eV_per_A_per_cell": {"HSE06-D3(BJ)": -0.141}, "shear_mode_of_rigid_layers_per_cm": {"r²SCAN+rVV10": 17.0, "optB86b-vdW": 18.3, "LDA": 20.5}, "breathing_mode_of_rigid_layers_per_cm": {"r²SCAN+rVV10": 32.1, "rev-vdW-DF2": 34.3, "optB86b-vdW": 33.9, "LDA": 39.1}, "gap_eV": {"r²SCAN+rVV10": 0.758, "LDA": 0.14, "HSE06": 1.115}, "valence_and_conduction_edges_against_the_vacuum_above_eV": {"r²SCAN+rVV10": [-5.972, -5.214], "LDA": [-5.629, -5.489], "HSE06": [-6.162, -5.047]}, "their_places": {"r²SCAN+rVV10": ["Γ, with 50% and 50% on the layers from the bottom", "M, with 50% and 50% on the layers from the bottom"], "rev-vdW-DF2 with spin–orbit coupling": ["Γ, with 50% and 50% on the layers from the bottom", "M, with 50% and 50% on the layers from the bottom"], "HSE06": ["Γ, with 50% and 50% on the layers from the bottom", "M, with 50% and 50% on the layers from the bottom"]}}, "second hollow": {"sites": "AbC BcA", "energy_over_the_first_hollow_meV_per_cell": {"r²SCAN+rVV10": 28.17, "LDA": 56.84, "HSE06-D3(BJ)": 47.09}, "spacing_A": {"r²SCAN+rVV10": 3.24, "rev-vdW-DF2": 3.159, "optB86b-vdW": 3.164, "LDA": 3.043}, "upward_force_left_on_the_upper_layer_eV_per_A_per_cell": {"HSE06-D3(BJ)": -0.126}, "shear_mode_of_rigid_layers_per_cm": {"r²SCAN+rVV10": 10.0, "optB86b-vdW": 9.2, "LDA": 6.4}, "breathing_mode_of_rigid_layers_per_cm": {"r²SCAN+rVV10": 30.1, "rev-vdW-DF2": 31.0, "optB86b-vdW": 30.8, "LDA": 32.1}, "gap_eV": {"r²SCAN+rVV10": 0.703, "LDA": 0.073, "HSE06": 1.052}, "valence_and_conduction_edges_against_the_vacuum_above_eV": {"r²SCAN+rVV10": [-5.964, -5.261], "LDA": [-5.619, -5.546], "HSE06": [-6.155, -5.103]}, "their_places": {"r²SCAN+rVV10": ["Γ, with 50% and 50% on the layers from the bottom", "M, with 50% and 50% on the layers from the bottom"], "rev-vdW-DF2 with spin–orbit coupling": ["Γ, with 50% and 50% on the layers from the bottom", "M, with 50% and 50% on the layers from the bottom"], "HSE06": ["Γ, with 50% and 50% on the layers from the bottom", "M, with 50% and 50% on the layers from the bottom"]}}, "bridge": {"sites": "midway between the hollows", "energy_over_the_first_hollow_meV_per_cell": {"r²SCAN+rVV10": 28.65, "LDA": 45.01, "HSE06-D3(BJ)": 47.7}, "spacing_A": {"r²SCAN+rVV10": 3.249, "LDA": 3.005}, "upward_force_left_on_the_upper_layer_eV_per_A_per_cell": {"HSE06-D3(BJ)": -0.128}}, "eclipsed": {"sites": "AbC CaB", "energy_over_the_first_hollow_meV_per_cell": {"r²SCAN+rVV10": 85.13, "LDA": 93.46, "HSE06-D3(BJ)": 142.04}, "spacing_A": {"r²SCAN+rVV10": 3.689, "rev-vdW-DF2": 3.566, "optB86b-vdW": 3.568, "LDA": 3.426}, "upward_force_left_on_the_upper_layer_eV_per_A_per_cell": {"HSE06-D3(BJ)": -0.111}}}, "sliding_between_the_hollows": {"methods_agree_on_the_lower_hollow": "yes", "barrier_from_the_lower_hollow_meV_per_cell": {"r²SCAN+rVV10": 31.68, "LDA": 57.19}, "barrier_from_the_lower_hollow_meV_per_A2": {"r²SCAN+rVV10": 2.544, "LDA": 4.8}, "barrier_from_the_higher_hollow_meV_per_cell": {"r²SCAN+rVV10": 3.5, "LDA": 0.35}, "largest_shear_stress_out_of_the_lower_hollow_MPa": {"r²SCAN+rVV10": 464.0, "LDA": 751.0}}, "r²SCAN+rVV10_along_the_long_diagonal": {"shift_from_the_eclipsed_stacking_A": [0.0, 1.094, 2.189, 2.736, 3.283, 3.831, 4.378, 5.472], "energy_meV_per_cell": [85.13, 55.04, 0.0, 13.22, 28.65, 31.29, 28.17, 59.57], "spacing_A": [3.689, 3.442, 3.076, 3.154, 3.249, 3.267, 3.24, 3.472]}, "r²SCAN+rVV10_structure_in_the_first_hollow": {"cell_A": [[3.2835, -1.8957, 0.0], [3.2835, 1.8957, 0.0], [0.0, 0.0, 24.0]], "fractional_positions": {"Se": "0.0000 0.0000 0.3052; 0.6667 0.6667 0.4359; 0.0000 0.0000 0.5641; 0.6667 0.6667 0.6948", "Zr": "0.3333 0.3333 0.3705; 0.3333 0.3333 0.6295"}}, "notes_on_the_results": {"doubts": ["In LDA the gap in the first hollow is under 0.15 eV, or closed (bands that overlap can show as a negative gap, or as a small positive one). So small a gap is rough, since the k-mesh and the smearing can move it by a few hundredths of an eV or more.", "In rev-vdW-DF2 with spin–orbit coupling and LDA the gap in the second hollow is under 0.15 eV, or closed (bands that overlap can show as a negative gap, or as a small positive one). So small a gap is rough, since the k-mesh and the smearing can move it by a few hundredths of an eV or more."]}, "run_times": ["r²SCAN+rVV10 relaxation in VASP, 6 runs (3 to 6 atoms): 65 to 317 s each on 8 vCPUs (AMD EPYC, Intel Xeon).", "r²SCAN+rVV10 relaxation in VASP, 6 runs (6 atoms): 256 to 767 s each on 16 vCPUs (AMD EPYC).", "r²SCAN+rVV10 single point and bands in VASP, 2 runs (6 atoms): 114 to 121 s each on 16 vCPUs (Intel Xeon).", "r²SCAN+rVV10 single points in VASP, 2 runs (6 atoms): 513 to 639 s each on 8 vCPUs (AMD EPYC).", "rev-vdW-DF2 relaxation in VASP, 10 runs (3 to 6 atoms): 32 to 496 s each on 8 vCPUs (AMD EPYC, Intel Xeon).", "rev-vdW-DF2 single point and bands in VASP, 2 runs (6 atoms): 111 to 124 s each on 8 vCPUs (Intel Xeon).", "rev-vdW-DF2 single point and bands with spin–orbit coupling in VASP, 2 runs (6 atoms): 270 to 325 s each on 16 vCPUs (AMD EPYC).", "rev-vdW-DF2 single points in VASP, 2 runs (6 atoms): 168 to 204 s each on 8 vCPUs (AMD EPYC).", "optB86b-vdW relaxation in VASP, 10 runs (3 to 6 atoms): 21 to 594 s each on 8 vCPUs (AMD EPYC, Intel Xeon).", "optB86b-vdW single point and bands in VASP, 2 runs (6 atoms): 83 to 95 s each on 8 vCPUs (AMD EPYC, Intel Xeon).", "optB86b-vdW single points in VASP, 2 runs (6 atoms): 246 to 338 s each on 8 vCPUs (AMD EPYC).", "LDA relaxation in VASP, 10 runs (3 to 6 atoms): 14 to 428 s each on 8 vCPUs (AMD EPYC, Intel Xeon).", "LDA single point and bands in VASP, 2 runs (6 atoms): 76 to 82 s each on 8 vCPUs (AMD EPYC).", "LDA single points in VASP, 2 runs (6 atoms): 225 to 261 s each on 8 vCPUs (AMD EPYC).", "LDA single point and bands in VASP (6 atoms): 60 s on 32 vCPUs (AMD EPYC).", "HSE06-D3(BJ) single point in VASP, 4 runs (6 atoms): 643 to 1,250 s each on 32 vCPUs (AMD EPYC).", "r²SCAN+rVV10 single points with spin in VASP, 2 runs (6 atoms): 458 to 672 s each on 8 vCPUs (AMD EPYC).", "r²SCAN+rVV10 single points of the layers, together and alone, in VASP, 2 runs (6 atoms): 128 to 297 s each on 8 vCPUs (AMD EPYC, Intel Xeon)."]}